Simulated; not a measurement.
{"formula": "FrMn(SeO4)2", "space_group": "C2/m", "property": "magnetic ground state among collinear orders", "method": {"name": "r²SCAN+U (U = 1.7 eV on Mn)", "program": "dft", "known_error": "On oxides and halides with a U in our tests, it told rightly whether a magnet has a net moment or is an antiferromagnet in 158 of 184, missed measured ordered moments by 0.3 μB on average, and gave an order to 10 of 11 that really have none."}, "notes": ["The moments are spins alone, and a site's is that within a sphere whose radius is about 0.4 of its atom's shortest bond.", "The values with spin–orbit coupling rest on a further run, with no atom moved and the spins started along c. All the others leave it out.", "Nearly all the compounds of Fr from which the hull is built are copies of like elements' compounds, so a missing competing phase is likelier than usual.", "In our tests on oxides, the gap in r²SCAN with a U missed measured ones by 0.5 eV on average, and was about as often too wide as too narrow."], "caution": "Some of these results are doubtful; see the notes after them.", "values": {"magnetic_order": "antiferromagnetic", "kind_of_order_is_decided_in_this_method": true, "net_moment_μB_per_formula_unit": 0.0, "site_moments_μB": {"Mn": [3.41, -3.41]}, "with_spin_orbit": {"sizes_of_spin_moments_μB": {"Mn": 3.41}}, "without_it_on_the_same_k_points": {"sizes_of_spin_moments_μB": {"Mn": 3.41}}, "list_of_orders": [{"order": "the ground state's order (spins opposed in all of the Mn–Mn pairs at 5.18 Å and all at 8.89 Å)", "energy_meV_per_magnetic_atom": -9.2}, {"order": "spins opposed in all of the Mn–Mn pairs at 5.18 Å and none at 8.89 Å", "energy_meV_per_magnetic_atom": -9.1}, {"order": "spins opposed in half of the Mn–Mn pairs at 5.18 Å and all at 8.89 Å", "energy_meV_per_magnetic_atom": -8.9}, {"order": "spins opposed in half of the Mn–Mn pairs at 5.18 Å and none at 8.89 Å", "energy_meV_per_magnetic_atom": -8.8}, {"order": "parallel spins", "energy_meV_per_magnetic_atom": 0}]}, "structure": {"cell": {"a": 8.868, "b": 5.359, "c": 8.892, "beta": 93.42}, "sites": [["Fr", "2a", 0, 0, 0], ["Mn", "2c", 0, 0, 0.5], ["Se", "4i", 0.3727, 0, 0.6713], ["O", "4i", 0.2415, 0, 0.5364], ["O", "4i", 0.3188, 0, 0.842], ["O", "8j", 0.0138, 0.251, 0.3431]], "relaxed_in": "r²SCAN+U (U = 1.7 eV on Mn)", "starting_structure": "a guess, made by putting other elements into another crystal's structure, with its cell estimated from like compounds, by learned potentials and a fit to DFT's volumes"}, "ground_state": {"method": "r²SCAN+U", "program": "dft", "energy_above_hull_meV_per_atom": 0}, "notes_on_the_results": {"notes": ["By their coarse meshes of k-points, the list's energies can be several meV off.", "Spins are opposed in all of the Mn–Mn pairs at 5.18 Å and in none at 5.36 Å.", "This is the lowest state found from six collinear starts. The list's distances and energies, per Mn, are from rougher runs with fewer k-points, on the structure relaxed from parallel spins. With the full k-points, and relaxed only where that promised a gain, this state lies 9.1 meV per Mn below parallel spins. Relaxing this order promised next to no gain, so its structure is the one to which the parallel start relaxed. The list leaves out further states, from 0.0 up.", "The electrons with a U may settle in several states, and this is the lowest that a search found in this cell."]}}